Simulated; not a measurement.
{"formula": "MgPd5Ga", "space_group": "P4/mmm", "property": "plasma frequency and Fermi velocity", "method": {"name": "r²SCAN", "program": "The DFT code and BoltzTraP2 26.3.1", "known_error": "In our tests on 28 metals, its plasma frequencies missed the measured ones by 13% in the median and were mostly too high, most of all in the magnets Fe and FeSn, at 1.7 and 2.6 times the measured."}, "notes": ["BoltzTraP2 interpolated the bands from 440 irreducible k-points. The sums over the Fermi surface are at 300 K, without spin–orbit coupling. The plasma frequency is Drude's, unscreened. All electrons are taken to have one mean free path λ, which isn't calculated. Correlations that make electrons heavier are left out."], "values": {"plasma_frequency_eV": 4.97, "rms_fermi_velocity_1e5_m_per_s": 6.18, "resistivity_times_mean_free_path_1e-16_ohm_m2": 13.7, "lowest_plasma_frequency_eV": 4.78, "highest_plasma_frequency_eV": 5.06, "resistivity_times_mean_free_path_along_best_axis_1e-16_ohm_m2": 13.5, "resistivity_times_mean_free_path_along_worst_axis_1e-16_ohm_m2": 14.1}, "structure": {"cell": {"a": 4.079, "c": 6.643}, "sites": [["Mg", "1a", 0, 0, 0], ["Pd", "1c", 0.5, 0.5, 0], ["Pd", "4i", 0, 0.5, 0.2818], ["Ga", "1d", 0.5, 0.5, 0.5]], "relaxed_in": "r²SCAN", "starting_structure": "a calculated one from the Alexandria database"}, "ground_state": {"method": "r²SCAN", "program": "dft", "energy_above_hull_meV_per_atom": 76, "magnetic_order": "none"}, "notes_on_the_results": {"notes": ["The plasma frequency is 5.06 eV in the ab plane and 4.78 along c, with a root mean square of 4.97. On their own k-mesh, these sums have 0.39 states per eV and atom at the Fermi level.", "The resistivity times λ is 13.5 × 10⁻¹⁶ Ω m² in the ab plane and 14.1 along c, with a harmonic mean of 13.7."]}, "run_times": {"this_property": ["r²SCAN single point with band energies, 2 runs (7 atoms, 384 k-points): 13 s (bands at 75 k-points) and 14 s (bands at 180 k-points) on 4 vCPUs.", "r²SCAN single point with band energies, 3 runs (7 atoms, 384 k-points): from 7 s to 8 s (both of those: bands at 320 k-points) on 16 vCPUs (AMD EPYC), summing to 23 s.", "BoltzTraP2, band interpolation and Boltzmann transport, 3 runs (7 atoms, 6 bands): from 10 s (180 irreducible k-points) to 14 s (440 irreducible k-points) on 4 vCPUs (AMD EPYC), summing to 38 s.", "Together these used 10 vCPU-minutes."]}}